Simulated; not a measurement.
{"formula": "SrMn2Cl6", "space_group": "P-31m", "property": "electric field gradients and quadrupole couplings", "method": {"name": "r²SCAN+U+rVV10 (U = 1.7 eV on Mn)", "program": "dft", "known_error": "In our tests on 74 crystals, none a known magnet or with a U, 83 quadrupole couplings lay typically 10% from the measured ones, but small ones can be far off, and in four salts with nearly degenerate d orbitals Fe's Mössbauer splittings were mostly 1.6 to 3 times too large."}, "notes": ["The gradients are for atoms at rest. Vzz is the tensor's principal value of largest size. A coupling is the size of eQVzz/h, for the isotope's tabulated quadrupole moment Q (Stone, IAEA, INDC(NDS)-0833, 2021).", "The gradients are those of the magnetic state, whose order, uneven filling of the orbitals or slight distortion can give a site a gradient or an asymmetry that the structure's symmetry forbids. Where it makes a site's atoms differ, the largest is given. An NQR line leaves out the hyperfine field of that order, which would split it.", "The remaining notes are on the crystal's structure and ground state.", "In our tests on five chlorides and bromides, the gap in r²SCAN with a U was up to 1.5 eV too narrow.", "r²SCAN+U+rVV10 can choose the wrong magnetic order, or give one to a crystal that really has none."], "caution": "The crystal's structure or ground state is in some doubt; see the notes after the results.", "values": {"sites": {"Sr": {"Vzz_1e21_V_per_m2": -0.75, "asymmetry": 0.0, "isotope": "87Sr", "quadrupole_coupling_size_MHz": 5.53, "highest_NQR_line_MHz": 0.922}, "Mn": {"Vzz_1e21_V_per_m2": 0.116, "asymmetry": 0.0, "isotope": "55Mn", "quadrupole_coupling_size_MHz": 0.926, "highest_NQR_line_MHz": 0.278}, "Cl": {"Vzz_1e21_V_per_m2": -6.64, "asymmetry": 0.06, "Vzz_axis": "at 85° to its shortest bond (to Mn)", "isotope": "35Cl", "quadrupole_coupling_size_MHz": 13.1, "highest_NQR_line_MHz": 6.56}}}, "structure": {"cell": {"a": 6.527, "c": 6.221}, "sites": [["Sr", "1a", 0, 0, 0], ["Mn", "2d", "1/3", "2/3", 0.5], ["Cl", "6k", 0.3618, 0, 0.2691]], "relaxed_in": "r²SCAN+U+rVV10 (U = 1.7 eV on Mn)", "starting_structure": "a guess, made by putting other elements into another crystal's structure, and relaxing or resizing it with learned potentials"}, "ground_state": {"method": "r²SCAN+U+rVV10", "program": "dft", "energy_above_hull_meV_per_atom": 18, "magnetic_order": "antiferromagnetic", "kind_of_order_is_decided_in_this_method": false}, "notes_on_the_results": {"notes": ["Among the atoms of Cl, Vzz lies along 3 different directions.", "By Löwdin's projections, Cl's p orbital along the axis of Vzz holds 1.93 electrons, and the two across it 1.84 each on average. These counts move charge from anions to cations, so they compare only between sites with like neighbours, and to about 0.03 electron. In our tests an imbalance of under 0.2 electron followed the gradient poorly.", "The remaining notes are on the crystal's structure and ground state.", "The magnetic order is undecided, since the lowest states are too close to rank with confidence.", "The gap depends on the order: in r²SCAN+U+rVV10 and on the same k-points, another state, with a net moment of 10.0 μB per formula unit, has a gap that is 0.12 eV narrower."]}, "run_times": {"this_property": ["r²SCAN+U+rVV10 single point with electric field gradients (18 atoms, 96 k-points, spin-polarised): 11 s on 16 vCPUs (AMD EPYC).", "r²SCAN+U+rVV10 single point (18 atoms, 96 k-points, spin-polarised): 13 s on 16 vCPUs (AMD EPYC).", "Together these used 6.4 vCPU-minutes."]}}